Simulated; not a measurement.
{"formula": "RbAuS", "space_group": "Cmcm", "property": "spin–orbit splittings at the band edges", "method": {"name": "r²SCAN with spin–orbit coupling", "program": "dft", "known_error": "In our tests on 11 semiconductors with no atom heavier than tellurium, r²SCAN's split-off energies were typically 5% under the measured ones (in Carrier and Wei, arXiv:cond-mat/0403409), while its gaps are usually too narrow, and its spin splittings have had only one test against measurement (Sakano et al., arXiv:1205.3005)."}, "notes": ["The bands, and so the gap, were made self-consistent with spin–orbit coupling, with no atom moved.", "The crystal has an inversion, which with time reversal keeps every level twofold, so no band's spins are split.", "Coordinates of k are in the reciprocal axes of the conventional cell.", "The remaining notes are on the crystal's structure and ground state.", "The gap in r²SCAN+rVV10 is typically 20 to 30% too narrow, by our tests.", "With spin–orbit coupling a gap in r²SCAN+rVV10 is usually too narrow, so it needn't be nearer the real one than the gap without."], "caution": "The crystal's structure or ground state is in some doubt; see the notes after the results.", "values": {"r²SCAN_gap_without_the_coupling_eV": 2.31, "r²SCAN_gap_with_the_coupling_eV": 2.17, "valence_top_at": "zone-boundary point k = (0, 1, 0)", "conduction_bottom_at": "near k = (0.01, 0.06, 0)", "valence_spin_splitting_meV": 0, "valence_spin_splitting_coefficient_α_eV_Å": 0, "conduction_spin_splitting_meV": 0, "conduction_spin_splitting_coefficient_α_eV_Å": 0}, "structure": {"cell": {"a": 6.546, "b": 8.118, "c": 6.503}, "sites": [["Rb", "4c", 0, 0.3756, 0.25], ["Au", "4a", 0, 0, 0], ["S", "4c", 0, 0.7962, 0.25]], "relaxed_in": "r²SCAN+rVV10", "starting_structure": "a calculated one from the Alexandria database"}, "ground_state": {"method": "r²SCAN+rVV10", "program": "dft", "energy_above_hull_meV_per_atom": 0, "magnetic_order": "none"}, "notes_on_the_results": {"notes": ["Without the coupling, neither edge is a threefold level that lies clear of the other bands, so no split-off energy is given.", "The remaining notes are on the crystal's structure and ground state.", "The crystal's relaxation moved far from the starting structure.", "Learned potentials relaxed some other structures of this formula and put them higher, and DFT didn't calculate them, so one may still be lower."]}, "run_times": {"this_property": ["r²SCAN single point, 2 runs (6 atoms): 7 s (60 k-points) and 15 s (216 k-points) on 4 vCPUs (Intel Xeon).", "r²SCAN single point with band energies, 4 runs (6 atoms, 60 k-points): from 8 s (bands at 8 k-points) to 15 s (bands at 76 k-points) on 4 vCPUs (Intel Xeon), summing to 41 s.", "r²SCAN+SOC single point with band energies (6 atoms, 60 k-points, with a search for the band edges over many further k-points): 13 s on 16 vCPUs (Intel Xeon).", "Together these used 7.7 vCPU-minutes."]}}